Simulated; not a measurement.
{"subject": "Diffusion of Pt along the Σ5 (210)[001] symmetric tilt boundary of Mo (bcc)", "series": ["Solutes and the host's own atoms diffusing along the Σ5 (210)[001] symmetric tilt boundary of Mo (bcc), in which the moving element changes", "Diffusion of Pt along grain boundaries of Mo (bcc), in which the boundary changes", "Diffusion of Pt along the Σ5 (210)[001] symmetric tilt boundary of metals, in which the host changes"], "method": "Plane-wave PAW r²SCAN, at a cutoff of 570 eV, with no spin–orbit coupling, zero-point energy, tunnelling or entropy. The periodic cell has 146 sites and one defect, 7.0 Å from its images. Its size is fixed, as are the atoms at its second boundary, 13.1 Å away. The perfect crystal's cell has 128 sites, and meshes that are about as dense. A learned potential proposed the defect's forms and the hops between them, some of several atoms at once, within about 4.5 Å of the boundary. An optimiser of ours then relaxed on r²SCAN's forces the forms that might be lowest, and the forms and saddles of the lowest routes, aiming at 0.03 eV/Å, on 4 k-points and with a Gaussian smearing of 0.25 eV. Those runs had no spin. It passed by those of the host's hops that the potential, corrected by the case's DFT results, put about 0.3 eV or more under their route's top. For some lesser hop it found only a path that stays under the route's top, and no saddle. Hops in which atoms pass from site to site in a ring round the cell were left out. Each relaxed hop was traced from end to end, in steps that move no atom by more than about 1 Å, so a short one may have no points but its ends and its top. No frequencies were calculated. Each energy is a single point on 24 k-points, with a search for lower electronic states, extrapolated from a smearing of 0.15 eV. There the program solves a few k-points and interpolates to the rest, and the search's trials take a coarser mesh. The other methods are such single points on r²SCAN's deciding structures, on 24 k-points, scaled to their own volume of Mo: PBEsol (330 eV, lengths × 0.9932) and RPBE (330 eV, lengths × 1.008). Lengths, charges and moments are r²SCAN's. A route is a chain of hops that carries Pt on without end, at least partly along the named direction, and its migration barrier is its highest point over that defect's lowest form. A guest and its vacancy or extra atom travel together, within about half the cell's width, so routes on which they part are left out. Each activation energy counts from the lowest state in its own cell, so where the boundary binds the mover it can have a higher one than the crystal and still carry more. An activation energy adds the cost of forming that defect from the lowest state of Pt in the same cell, with the host's atoms taken from or given to the perfect crystal.", "known_errors": "In random cases without a gap, a second search, twice as hard and on another potential, changed the easiest direction's value by 0.03 eV on average (2% of the mean value), and by over 0.1 eV in 4 of 32, and the other direction's by 0.02 eV on average (1% of the mean value), and by over 0.1 eV in 3 of 32. In tests, mostly of metals' grain boundaries, a new search in a cell of about twice the area changed the easiest direction's value by 0.15 eV on average (8% of the mean value), and by over 0.1 eV in 7 of 12, and the other direction's by 0.13 eV on average (6% of the mean value), and by over 0.1 eV in 3 of 11. One ordered boundary or interface at 0 K isn't a real one, which is more disordered and has many routes.", "lab_check": "This sort missed its lab check, of activation energies in metals. Differences between guests in one metal were off by 0.41 eV, or 148% of their measured size. Differences between metals' self-diffusion were off by 0.50 eV, or 54% of their measured size. Most guests' measurements are of the triple product, which includes segregation, and were compared with the route's top over the guest in the perfect crystal. The median of three of our higher-energy boundaries stood for a polycrystal. Each was taken in its easiest direction, though a real polycrystal needs the harder ones too.", "clean_boundary": {"method": "r²SCAN", "crystal": "bcc", "sigma": 5, "disorientation_deg": 36.87, "energy_J_m2": 2.16, "excess_volume_A": 0.24, "work_of_separation_J_m2": 4.6, "roomiest_hole_radius_A": 2.07, "roomiest_hole_radius_in_the_bulk_A": 1.76, "repeat_in_coincidence_cells": 4, "found_by": "A search of 8,089 trials on interatomic potentials, ranked by the learned PET-MAD, varied the grains' slide, the boundary's number of atoms and its repeat, at the crystal's composition. r²SCAN relaxed the lowest candidates, and this is the lowest of those that ended soundly, or the simplest that ties with it. Another form lies within 3% of its energy."}, "doubts": ["Some of these results are doubtful; see the notes after them."], "in_the_perfect_crystal": [{"defect": "Pt on a site", "searched": {"PET-MAD": {"starts": 5, "forms": 1}, "r²SCAN": {"forms": 1}}, "forms": [{"form": "A", "Pt": {"neighbours_A": {"Mo": [2.78, 2.78, 2.78, 2.78, 2.78, 2.78, 2.79, 2.79, 3.1, 3.1, 3.1, 3.1, 3.1, 3.1]}, "next_atom_beyond_those_A": 4.46, "Voronoi_volume_A3": 16.1, "from_the_nearest_Mo_site_A": 0.0, "Bader_charge_e": -1.36}, "over_the_lowest_form_eV": {"r²SCAN": 0.0}}], "lowest_form_over_the_lowest_state_of_Pt_here_eV": {"r²SCAN": 0.0, "PBEsol": 0.0, "RPBE": 0.0}}, {"defect": "Pt in place of Mo, with one Mo vacancy", "searched": {"PET-MAD": {"starts": 25, "forms": 5, "paths": 10}, "r²SCAN": {"forms": 3, "paths": 3}}, "forms": [{"form": "A", "Pt": {"neighbours_A": {"Mo": [2.73, 2.73, 2.73, 2.8, 2.8, 2.8, 2.85, 3.01, 3.01, 3.01, 3.19, 3.19, 3.19]}, "next_atom_beyond_those_A": 4.34, "Voronoi_volume_A3": 17.5, "from_the_nearest_Mo_site_A": 0.13, "Bader_charge_e": -1.3}, "emptiest_Mo_site_before_it_was_emptied": {"neighbours_A": {"Mo": [2.73, 2.73, 2.73, 2.73, 2.73, 2.73, 2.73, 2.73, 3.15, 3.15, 3.15, 3.15, 3.15, 3.15]}, "next_atom_beyond_those_A": 4.46, "Voronoi_volume_A3": 15.6}, "nearest_atom_to_that_site_now_A": 2.6, "Pt_to_that_A": 2.6, "over_the_lowest_form_eV": {"r²SCAN": 0.0}}, {"form": "B", "Pt": {"neighbours_A": {"Mo": [2.75, 2.75, 2.75, 2.75, 2.8, 2.8, 2.8, 2.8, 3.09, 3.09, 3.1, 3.1, 3.16]}, "next_atom_beyond_those_A": 4.4, "Voronoi_volume_A3": 16.4, "from_the_nearest_Mo_site_A": 0.04, "Bader_charge_e": -1.41}, "emptiest_Mo_site_before_it_was_emptied": {"neighbours_A": {"Mo": [2.73, 2.73, 2.73, 2.73, 2.73, 2.73, 2.73, 2.73, 3.15, 3.15, 3.15, 3.15, 3.15, 3.15]}, "next_atom_beyond_those_A": 4.46, "Voronoi_volume_A3": 15.6}, "nearest_atom_to_that_site_now_A": 2.71, "Pt_to_that_A": 3.11, "over_the_lowest_form_eV": {"r²SCAN": 0.5}}], "lowest_form_over_the_lowest_state_of_Pt_here_eV": {"r²SCAN": 2.43, "PBEsol": 2.38, "RPBE": 2.18}, "main_hops": [{"hop": 1, "between_forms": ["A", "A"], "atoms_that_move_A": [["Pt", 2.48]], "Pt_at_the_top": {"neighbours_A": {"Mo": [2.68, 2.68, 2.68, 2.68, 2.68, 2.68]}, "next_atom_beyond_those_A": 3.35, "Voronoi_volume_A3": 19.3, "Bader_charge_e": -1.11}, "top_over_its_two_ends_eV": {"r²SCAN": [0.9, 0.9]}, "top_over_the_lowest_form_eV": {"r²SCAN": 0.9}}, {"hop": 2, "between_forms": ["A", "B"], "atoms_that_move_A": [["Mo", 2.66]], "Mo_at_the_top": {"neighbours_A": {"Mo": [2.64, 2.64, 2.66, 2.66, 2.72], "Pt": [2.67]}, "next_atom_beyond_those_A": 3.26, "Voronoi_volume_A3": 19.2, "Bader_charge_e": 0.26}, "top_over_its_two_ends_eV": {"r²SCAN": [1.42, 0.91]}, "top_over_the_lowest_form_eV": {"r²SCAN": 1.42}}], "lowest_route_in_any_direction": {"hops_in_a_repeat": 5, "repeat_A": 2.74, "highest_hop": 2, "migration_barrier_eV": {"r²SCAN": 1.42, "PBEsol": 1.29, "RPBE": 1.25}}}, {"defect": "Pt as an interstitial, or on a site beside an interstitial Mo atom", "not_calculated": "The learned potential put this defect's forms, and any routes that it found, over 1 eV above another's."}], "at_the_boundary": [{"defect": "Pt on a site", "searched": {"PET-MAD": {"starts": 43, "forms": 28}, "r²SCAN": {"forms": 4}}, "forms": [{"form": "A", "Pt": {"height_A": 0.49, "neighbours_A": {"Mo": [2.57, 2.58, 2.62, 2.64, 2.69, 2.75, 2.76, 2.77, 2.89, 2.99]}, "next_atom_beyond_those_A": 3.7, "Voronoi_volume_A3": 15.5, "from_the_nearest_Mo_site_A": 0.64, "Bader_charge_e": -1.38}, "over_the_lowest_form_eV": {"r²SCAN": 0.0}}, {"form": "B", "Pt": {"height_A": 0.49, "neighbours_A": {"Mo": [2.57, 2.59, 2.61, 2.66, 2.69, 2.74, 2.77, 2.77, 2.89, 2.99]}, "next_atom_beyond_those_A": 3.68, "Voronoi_volume_A3": 15.5, "from_the_nearest_Mo_site_A": 0.95, "Bader_charge_e": -1.38}, "over_the_lowest_form_eV": {"r²SCAN": 0.01}}, {"form": "C", "Pt": {"height_A": 1.0, "neighbours_A": {"Mo": [2.87, 2.87, 2.88, 2.89, 2.91, 2.93, 2.97, 2.98, 3.05, 3.06, 3.09, 3.16, 3.2]}, "next_atom_beyond_those_A": 3.62, "Voronoi_volume_A3": 18.3, "from_the_nearest_Mo_site_A": 0.41, "Bader_charge_e": -1.22}, "over_the_lowest_form_eV": {"r²SCAN": 0.04}}], "lowest_form_over_the_lowest_state_of_Pt_here_eV": {"r²SCAN": 0.0, "PBEsol": 0.0, "RPBE": 0.0}}, {"defect": "Pt in place of Mo, with one Mo vacancy", "searched": {"PET-MAD": {"starts": 329, "forms": 345, "paths": 544}, "r²SCAN": {"forms": 60, "paths": 25, "further_tops_looked_at": 30}}, "forms": [{"form": "A", "Pt": {"height_A": 1.08, "neighbours_A": {"Mo": [2.62, 2.63, 2.7, 2.72, 2.77, 2.8, 2.86, 2.89, 2.96, 3.07, 3.2, 3.26]}, "next_atom_beyond_those_A": 4.14, "Voronoi_volume_A3": 16.4, "from_the_nearest_Mo_site_A": 0.31, "Bader_charge_e": -1.42}, "emptiest_Mo_site_before_it_was_emptied": {"height_A": 0.29, "neighbours_A": {"Mo": [2.51, 2.57, 2.59, 2.64, 2.72, 2.76, 2.78, 2.94, 3.03]}, "next_atom_beyond_those_A": 3.26, "Voronoi_volume_A3": 15.8}, "nearest_atom_to_that_site_now_A": 1.53, "Pt_to_that_A": 3.24, "host_atoms_well_off_their_sites": 3, "over_the_lowest_form_eV": {"r²SCAN": 0.0}}, {"form": "B", "Pt": {"height_A": 1.07, "neighbours_A": {"Mo": [2.61, 2.63, 2.7, 2.72, 2.77, 2.8, 2.85, 2.9, 2.97, 3.07, 3.19, 3.27]}, "next_atom_beyond_those_A": 4.14, "Voronoi_volume_A3": 16.4, "from_the_nearest_Mo_site_A": 0.35, "Bader_charge_e": -1.42}, "emptiest_Mo_site_before_it_was_emptied": {"height_A": 0.29, "neighbours_A": {"Mo": [2.51, 2.57, 2.59, 2.64, 2.72, 2.76, 2.78, 2.94, 3.03]}, "next_atom_beyond_those_A": 3.26, "Voronoi_volume_A3": 15.8}, "nearest_atom_to_that_site_now_A": 1.48, "Pt_to_that_A": 5.48, "host_atoms_well_off_their_sites": 2, "over_the_lowest_form_eV": {"r²SCAN": 0.0}}, {"form": "C", "Pt": {"height_A": 1.08, "neighbours_A": {"Mo": [2.62, 2.63, 2.69, 2.72, 2.76, 2.8, 2.86, 2.89, 2.96, 3.07, 3.2, 3.27]}, "next_atom_beyond_those_A": 4.15, "Voronoi_volume_A3": 16.4, "from_the_nearest_Mo_site_A": 0.34, "Bader_charge_e": -1.42}, "emptiest_Mo_site_before_it_was_emptied": {"height_A": 0.29, "neighbours_A": {"Mo": [2.51, 2.57, 2.59, 2.64, 2.72, 2.76, 2.78, 2.94, 3.03]}, "next_atom_beyond_those_A": 3.26, "Voronoi_volume_A3": 15.8}, "nearest_atom_to_that_site_now_A": 1.53, "Pt_to_that_A": 3.29, "host_atoms_well_off_their_sites": 2, "over_the_lowest_form_eV": {"r²SCAN": 0.01}}, {"form": "D", "Pt": {"height_A": 1.07, "neighbours_A": {"Mo": [2.63, 2.64, 2.68, 2.73, 2.75, 2.81, 2.85, 2.89, 2.96, 3.07, 3.18, 3.27]}, "next_atom_beyond_those_A": 4.17, "Voronoi_volume_A3": 16.4, "from_the_nearest_Mo_site_A": 0.33, "Bader_charge_e": -1.42}, "emptiest_Mo_site_before_it_was_emptied": {"height_A": 0.13, "neighbours_A": {"Mo": [2.51, 2.57, 2.58, 2.64, 2.73, 2.82, 2.86, 3.0, 3.04]}, "next_atom_beyond_those_A": 3.26, "Voronoi_volume_A3": 16.4}, "nearest_atom_to_that_site_now_A": 1.52, "Pt_to_that_A": 3.5, "host_atoms_well_off_their_sites": 2, "over_the_lowest_form_eV": {"r²SCAN": 0.05}}, {"form": "E", "Pt": {"height_A": 1.19, "neighbours_A": {"Mo": [2.75, 2.76, 2.76, 2.81, 2.84, 2.95, 2.99, 3.0, 3.0, 3.06, 3.07, 3.11, 3.37, 3.49]}, "next_atom_beyond_those_A": 4.16, "Voronoi_volume_A3": 17.4, "from_the_nearest_Mo_site_A": 0.3, "Bader_charge_e": -1.25}, "emptiest_Mo_site_before_it_was_emptied": {"height_A": 0.29, "neighbours_A": {"Mo": [2.51, 2.57, 2.59, 2.64, 2.72, 2.76, 2.78, 2.94, 3.03]}, "next_atom_beyond_those_A": 3.26, "Voronoi_volume_A3": 15.8}, "nearest_atom_to_that_site_now_A": 1.68, "Pt_to_that_A": 3.33, "host_atoms_well_off_their_sites": 2, "over_the_lowest_form_eV": {"r²SCAN": 0.53}}, {"form": "F", "Pt": {"height_A": 0.29, "neighbours_A": {"Mo": [2.6, 2.63, 2.63, 2.64, 2.67, 2.68, 2.81, 3.02, 3.02]}, "next_atom_beyond_those_A": 3.65, "Voronoi_volume_A3": 17.2, "from_the_nearest_Mo_site_A": 0.94, "Bader_charge_e": -1.31}, "emptiest_Mo_site_before_it_was_emptied": {"height_A": 1.04, "neighbours_A": {"Mo": [2.57, 2.63, 2.65, 2.65, 2.69, 2.79, 2.83, 3.03, 3.06, 3.11, 3.13, 3.17, 3.32]}, "next_atom_beyond_those_A": 4.13, "Voronoi_volume_A3": 15.8}, "nearest_atom_to_that_site_now_A": 2.33, "Pt_to_that_A": 2.33, "over_the_lowest_form_eV": {"r²SCAN": 1.43}}, {"form": "G", "Pt": {"height_A": 0.51, "neighbours_A": {"Mo": [2.54, 2.58, 2.58, 2.6, 2.74, 2.77, 2.83, 2.85, 3.05]}, "next_atom_beyond_those_A": 3.66, "Voronoi_volume_A3": 17.0, "from_the_nearest_Mo_site_A": 0.97, "Bader_charge_e": -1.29}, "emptiest_Mo_site_before_it_was_emptied": {"height_A": 1.04, "neighbours_A": {"Mo": [2.57, 2.63, 2.65, 2.65, 2.69, 2.79, 2.83, 3.03, 3.06, 3.11, 3.13, 3.17, 3.32]}, "next_atom_beyond_those_A": 4.13, "Voronoi_volume_A3": 15.8}, "nearest_atom_to_that_site_now_A": 2.34, "Pt_to_that_A": 2.34, "over_the_lowest_form_eV": {"r²SCAN": 1.65}}, {"form": "H", "Pt": {"height_A": 0.52, "neighbours_A": {"Mo": [2.55, 2.57, 2.59, 2.6, 2.7, 2.74, 2.82, 2.84, 3.02]}, "next_atom_beyond_those_A": 3.79, "Voronoi_volume_A3": 16.8, "from_the_nearest_Mo_site_A": 0.65, "Bader_charge_e": -1.31}, "emptiest_Mo_site_before_it_was_emptied": {"height_A": 1.04, "neighbours_A": {"Mo": [2.57, 2.63, 2.65, 2.65, 2.69, 2.79, 2.83, 3.03, 3.06, 3.11, 3.13, 3.17, 3.32]}, "next_atom_beyond_those_A": 4.13, "Voronoi_volume_A3": 15.8}, "nearest_atom_to_that_site_now_A": 2.4, "Pt_to_that_A": 2.4, "over_the_lowest_form_eV": {"r²SCAN": 1.66}}, {"form": "I", "Pt": {"height_A": 0.46, "neighbours_A": {"Mo": [2.55, 2.59, 2.63, 2.65, 2.7, 2.76, 2.76, 2.79, 2.91, 3.01]}, "next_atom_beyond_those_A": 3.7, "Voronoi_volume_A3": 15.8, "from_the_nearest_Mo_site_A": 0.66, "Bader_charge_e": -1.41}, "emptiest_Mo_site_before_it_was_emptied": {"height_A": 1.41, "neighbours_A": {"Mo": [2.7, 2.77, 2.8, 2.8, 2.84, 2.9, 3.04, 3.09, 3.15, 3.26, 3.27, 3.29, 3.3, 3.33, 3.34]}, "next_atom_beyond_those_A": 4.37, "Voronoi_volume_A3": 18.1}, "nearest_atom_to_that_site_now_A": 2.68, "Pt_to_that_A": 3.63, "over_the_lowest_form_eV": {"r²SCAN": 2.54}}], "main_hops": [{"hop": 1, "between_forms": ["H", "C"], "atoms_that_move_A": [["Pt", 2.65], ["Mo", 1.38], ["Mo", 0.8]], "Pt_at_the_top": {"height_A": 0.78, "neighbours_A": {"Mo": [2.49, 2.6, 2.63, 2.63, 2.85, 2.88, 2.91, 3.01]}, "next_atom_beyond_those_A": 3.27, "Voronoi_volume_A3": 18.0, "Bader_charge_e": -1.16}, "top_over_its_two_ends_eV": {"r²SCAN": [0.54, 2.18]}, "top_over_the_lowest_form_eV": {"r²SCAN": 2.19}}, {"hop": 2, "between_forms": ["one that isn't listed", "one that isn't listed"], "atoms_that_move_A": [["Mo", 2.23]], "Mo_at_the_top": {"height_A": 0.03, "neighbours_A": {"Mo": [2.53, 2.56, 2.67, 2.68], "Pt": [2.64]}, "next_atom_beyond_those_A": 3.11, "Voronoi_volume_A3": 18.5, "Bader_charge_e": 0.16}, "top_over_the_lowest_form_eV": {"r²SCAN": 2.23}}, {"hop": 3, "between_forms": ["one that isn't listed", "H"], "atoms_that_move_A": [["Mo", 2.42]], "Mo_at_the_top": {"height_A": 0.02, "neighbours_A": {"Mo": [2.52, 2.56, 2.67, 2.67], "Pt": [2.64]}, "next_atom_beyond_those_A": 3.12, "Voronoi_volume_A3": 18.5, "Bader_charge_e": 0.16}, "top_over_the_lowest_form_eV": {"r²SCAN": 2.25}}, {"hop": 4, "between_forms": ["F", "G"], "atoms_that_move_A": [["Mo", 2.39]], "Mo_at_the_top": {"height_A": 0.04, "neighbours_A": {"Mo": [2.52, 2.56, 2.66, 2.69], "Pt": [2.62]}, "next_atom_beyond_those_A": 3.11, "Voronoi_volume_A3": 18.4, "Bader_charge_e": 0.16}, "top_over_its_two_ends_eV": {"r²SCAN": [0.84, 0.62]}, "top_over_the_lowest_form_eV": {"r²SCAN": 2.27}}, {"hop": 5, "between_forms": ["one that isn't listed", "one that isn't listed"], "atoms_that_move_A": [["Mo", 2.43]], "Mo_at_the_top": {"height_A": 0.03, "neighbours_A": {"Mo": [2.52, 2.56, 2.66, 2.67], "Pt": [2.63]}, "next_atom_beyond_those_A": 3.12, "Voronoi_volume_A3": 18.4, "Bader_charge_e": 0.16}, "top_over_the_lowest_form_eV": {"r²SCAN": 2.27}}, {"hop": 6, "between_forms": ["I", "E"], "atoms_that_move_A": [["Pt", 3.65], ["Mo", 1.02]], "Pt_at_the_top": {"height_A": 0.1, "neighbours_A": {"Mo": [2.55, 2.55, 2.59, 2.61, 2.69, 2.9, 3.0, 3.08]}, "next_atom_beyond_those_A": 3.33, "Voronoi_volume_A3": 19.0, "Bader_charge_e": -1.2}, "top_over_its_two_ends_eV": {"r²SCAN": [0.37, 2.39]}, "top_over_the_lowest_form_eV": {"r²SCAN": 2.92}}], "lowest_route_along_[001]": {"hops_in_a_repeat": 21, "repeat_A": {"[001]": 12.6, "[1-20]": 0.0}, "highest_hop": 5, "migration_barrier_eV": {"r²SCAN": 2.27, "PBEsol": 2.31, "RPBE": 2.15}}, "lowest_route_along_[1-20]": {"hops_in_a_repeat": 16, "repeat_A": {"[001]": 0.0, "[1-20]": 7.04}, "highest_hop": 6, "migration_barrier_eV": {"r²SCAN": 2.92, "PBEsol": 3.12, "RPBE": 2.74}}}, {"defect": "Pt as an interstitial, or on a site beside an interstitial Mo atom", "searched": {"PET-MAD": {"starts": 339, "forms": 150, "paths": 1380}, "r²SCAN": {"forms": 17, "paths": 12, "further_tops_looked_at": 23}}, "forms": [{"form": "A", "Pt": {"height_A": 0.0, "neighbours_A": {"Mo": [2.38, 2.39, 2.64, 2.64, 2.8, 2.8, 2.88, 2.88, 2.93, 2.93]}, "next_atom_beyond_those_A": 3.84, "Voronoi_volume_A3": 15.0, "from_the_nearest_Mo_site_A": 1.76, "Bader_charge_e": -1.45}, "over_the_lowest_form_eV": {"r²SCAN": 0.0}}, {"form": "B", "Pt": {"height_A": 0.0, "neighbours_A": {"Mo": [2.38, 2.38, 2.63, 2.64, 2.81, 2.81, 2.87, 2.88, 2.93, 2.93]}, "next_atom_beyond_those_A": 3.84, "Voronoi_volume_A3": 15.0, "from_the_nearest_Mo_site_A": 1.68, "Bader_charge_e": -1.45}, "over_the_lowest_form_eV": {"r²SCAN": 0.1}}, {"form": "C", "Pt": {"height_A": 0.0, "neighbours_A": {"Mo": [2.38, 2.38, 2.63, 2.64, 2.81, 2.81, 2.88, 2.89, 2.93, 2.93]}, "next_atom_beyond_those_A": 3.83, "Voronoi_volume_A3": 15.0, "from_the_nearest_Mo_site_A": 1.7, "Bader_charge_e": -1.45}, "over_the_lowest_form_eV": {"r²SCAN": 0.1}}, {"form": "D", "Pt": {"height_A": 0.06, "neighbours_A": {"Mo": [2.37, 2.39, 2.58, 2.7, 2.73, 2.86, 2.91, 2.93, 3.0, 3.03]}, "next_atom_beyond_those_A": 3.73, "Voronoi_volume_A3": 15.3, "from_the_nearest_Mo_site_A": 1.65, "Bader_charge_e": -1.4}, "over_the_lowest_form_eV": {"r²SCAN": 0.4}}, {"form": "E", "Pt": {"height_A": 0.52, "neighbours_A": {"Mo": [2.55, 2.6, 2.64, 2.65, 2.72, 2.74, 2.78, 2.85, 2.94, 2.97, 2.97]}, "next_atom_beyond_those_A": 3.97, "Voronoi_volume_A3": 15.5, "from_the_nearest_Mo_site_A": 0.89, "Bader_charge_e": -1.36}, "Mo_atom_farthest_off_a_site": {"height_A": 0.07, "neighbours_A": {"Mo": [2.26, 2.47, 2.51, 2.69, 2.92], "Pt": [2.65]}, "next_atom_beyond_those_A": 2.97, "Voronoi_volume_A3": 15.9, "from_the_nearest_Mo_site_A": 1.56}, "Pt_to_that_A": 2.65, "host_atoms_well_off_their_sites": 1, "over_the_lowest_form_eV": {"r²SCAN": 0.6}}, {"form": "F", "Pt": {"height_A": 1.19, "neighbours_A": {"Mo": [2.64, 2.65, 2.69, 2.73, 2.74, 2.85, 2.87, 2.9, 2.93, 3.04, 3.05, 3.13, 3.26]}, "next_atom_beyond_those_A": 3.95, "Voronoi_volume_A3": 16.0, "from_the_nearest_Mo_site_A": 0.19, "Bader_charge_e": -1.36}, "Mo_atom_farthest_off_a_site": {"height_A": 0.06, "neighbours_A": {"Mo": [2.3, 2.36]}, "next_atom_beyond_those_A": 2.6, "Voronoi_volume_A3": 14.8, "from_the_nearest_Mo_site_A": 1.59}, "Pt_to_that_A": 2.73, "host_atoms_well_off_their_sites": 1, "over_the_lowest_form_eV": {"r²SCAN": 0.7}}, {"form": "G", "Pt": {"height_A": 1.19, "neighbours_A": {"Mo": [2.64, 2.65, 2.69, 2.73, 2.74, 2.86, 2.87, 2.9, 2.93, 3.04, 3.05, 3.11, 3.26]}, "next_atom_beyond_those_A": 3.95, "Voronoi_volume_A3": 16.0, "from_the_nearest_Mo_site_A": 0.19, "Bader_charge_e": -1.36}, "Mo_atom_farthest_off_a_site": {"height_A": 0.07, "neighbours_A": {"Mo": [2.3, 2.36]}, "next_atom_beyond_those_A": 2.6, "Voronoi_volume_A3": 14.8, "from_the_nearest_Mo_site_A": 1.59}, "Pt_to_that_A": 2.73, "host_atoms_well_off_their_sites": 1, "over_the_lowest_form_eV": {"r²SCAN": 0.7}}], "main_hops": [{"hop": 1, "between_forms": ["C", "B"], "atoms_that_move_A": [["Pt", 1.59], ["Mo", 1.15], ["Mo", 1.05], ["Mo", 1.04], ["Mo", 0.91], ["Mo", 0.9]], "Pt_at_the_top": {"height_A": 0.22, "neighbours_A": {"Mo": [2.39, 2.42, 2.54, 2.59, 2.71, 2.84]}, "next_atom_beyond_those_A": 3.07, "Voronoi_volume_A3": 15.9, "Bader_charge_e": -1.31}, "top_over_its_two_ends_eV": {"r²SCAN": [0.42, 0.42]}, "top_over_the_lowest_form_eV": {"r²SCAN": 0.51}}, {"hop": 2, "between_forms": ["A", "D"], "atoms_that_move_A": [["Pt", 1.78]], "Pt_at_the_top": {"height_A": 0.2, "neighbours_A": {"Mo": [2.38, 2.41, 2.57, 2.58, 2.71, 2.86]}, "next_atom_beyond_those_A": 3.04, "Voronoi_volume_A3": 15.9, "Bader_charge_e": -1.31}, "top_over_its_two_ends_eV": {"r²SCAN": [0.57, 0.17]}, "top_over_the_lowest_form_eV": {"r²SCAN": 0.57}}, {"hop": 3, "between_forms": ["C", "C"], "atoms_that_move_A": [["Pt", 3.14]], "Pt_at_the_top": {"height_A": 0.22, "neighbours_A": {"Mo": [2.39, 2.41, 2.55, 2.59, 2.71, 2.84]}, "next_atom_beyond_those_A": 3.06, "Voronoi_volume_A3": 15.9, "Bader_charge_e": -1.31}, "top_over_its_two_ends_eV": {"r²SCAN": [0.49, 0.49]}, "top_over_the_lowest_form_eV": {"r²SCAN": 0.59}}, {"hop": 4, "between_forms": ["G", "E"], "atoms_that_move_A": [["Mo", 2.76], ["Pt", 2.74], ["Mo", 2.26]], "Pt_at_the_top": {"height_A": 0.91, "neighbours_A": {"Mo": [2.54, 2.55, 2.58, 2.63, 2.65, 2.76, 2.85, 2.98, 3.09]}, "next_atom_beyond_those_A": 3.21, "Voronoi_volume_A3": 16.0, "Bader_charge_e": -1.29}, "top_over_its_two_ends_eV": {"r²SCAN": [1.33, 1.43]}, "top_over_the_lowest_form_eV": {"r²SCAN": 2.03}}, {"hop": 5, "between_forms": ["F", "F"], "atoms_that_move_A": [["Mo", 2.85], ["Mo", 2.78], ["Mo", 2.76]], "Mo_at_the_top": {"height_A": 0.83, "neighbours_A": {"Mo": [2.33, 2.49, 2.53, 2.83, 2.92, 2.97], "Pt": [2.66]}, "next_atom_beyond_those_A": 3.02, "Voronoi_volume_A3": 15.8, "Bader_charge_e": 0.05}, "top_over_its_two_ends_eV": {"r²SCAN": [1.45, 1.45]}, "top_over_the_lowest_form_eV": {"r²SCAN": 2.15}}], "lowest_route_along_[001]": {"hops_in_a_repeat": 7, "repeat_A": {"[001]": 12.6, "[1-20]": 0.0}, "highest_hop": 3, "migration_barrier_eV": {"r²SCAN": 0.59, "PBEsol": 0.46, "RPBE": 0.43}}, "lowest_route_along_[1-20]": {"hops_in_a_repeat": 8, "repeat_A": {"[001]": 0.0, "[1-20]": 7.04}, "highest_hop": 5, "migration_barrier_eV": {"r²SCAN": 2.15, "PBEsol": 1.89, "RPBE": 1.88}}}], "result": {"in the perfect crystal": {"carried_in_r²SCAN_by": "Pt in place of Mo, with one Mo vacancy", "activation_energy_eV": {"r²SCAN": 3.85, "PBEsol": 3.67, "RPBE": 3.43}}, "along [001]": {"carried_in_r²SCAN_by": "Pt as an interstitial, or on a site beside an interstitial Mo atom", "activation_energy_eV": {"r²SCAN": 2.04, "PBEsol": 2.11, "RPBE": 1.9}}, "along [1-20]": {"carried_in_r²SCAN_by": "Pt in place of Mo, with one Mo vacancy", "activation_energy_eV": {"r²SCAN": 3.2, "PBEsol": 3.39, "RPBE": 2.96}}, "segregation_energy_eV_negative_if_bound": {"r²SCAN": -1.18, "PBEsol": -1.12, "RPBE": -1.11}, "easiest_top_over_the_lowest_state_in_the_perfect_crystal_eV": {"r²SCAN": 0.85, "PBEsol": 0.99, "RPBE": 0.79}, "easiest_direction_less_the_perfect_crystal_eV": {"r²SCAN": -1.81, "PBEsol": -1.56, "RPBE": -1.53}, "agreement": "The methods agree on the sign. In r²SCAN, PBEsol and RPBE the activation energy is lower along the boundary. They span 0.28 eV, or 15% of the largest.", "with_the_segregation_energy_counted": {"about": "That difference plus the segregation energy is the change in the activation energy of the flux of Pt, while it's dilute and in equilibrium with the perfect crystal. A strongly bound one soon fills its sites, and then gains less.", "easiest_direction_less_the_perfect_crystal_eV": {"r²SCAN": -3.0, "PBEsol": -2.68, "RPBE": -2.63}, "agreement": "The methods agree on the sign. In r²SCAN, PBEsol and RPBE that flux has a lower activation energy along the boundary. They span 0.37 eV, or 12% of the largest."}, "log10_rates": {"about": "The common logarithm of (kT/h) exp(−E/kT), per second, with that activation energy as E. The prefactor is assumed, and entropies and correlation are left out, so it may be off by a few powers of ten.", "at_100_C": {"easiest direction": {"r²SCAN": -14.7, "PBEsol": -15.6, "RPBE": -12.8, "spread": 2.8}, "perfect crystal": {"r²SCAN": -39.1, "PBEsol": -36.7, "RPBE": -33.4, "spread": 5.7}}, "at_400_C": {"easiest direction": {"r²SCAN": -2.1, "PBEsol": -2.7, "RPBE": -1.1, "spread": 1.6}, "perfect crystal": {"r²SCAN": -15.7, "PBEsol": -14.3, "RPBE": -12.5, "spread": 3.2}}}}, "structures": {"of": "Pt as an interstitial, or on a site beside an interstitial Mo atom, at the boundary, relaxed in r²SCAN", "cell_A": [[12.6031, 0.0, 0.0], [0.0, 7.0453, 0.0], [0.0, 0.0, 26.1918]], "boundary_at_z_A": 13.1, "symbols": "Mo Mo Mo Mo Mo Mo Mo Mo Mo Mo Mo Mo Mo Mo Mo Mo Mo Mo Mo Mo Mo Mo Mo Mo Mo Mo Mo Mo Mo Mo Mo Mo Mo Mo Mo Mo Mo Mo Mo Mo Mo Mo Mo Mo Mo Mo Mo Mo Mo Mo Mo Mo Mo Mo Mo Mo Mo Mo Mo Mo Mo Mo Mo Mo Mo Mo Mo Mo Mo Mo Mo Mo Mo Mo Mo Mo Mo Mo Mo Mo Mo Mo Mo Mo Mo Mo Mo Mo Mo Mo Mo Mo Mo Mo Mo Mo Mo Mo Mo Mo Mo Mo Mo Mo Mo Mo Mo Mo Mo Mo Mo Mo Mo Mo Mo Mo Mo Mo Mo Mo Mo Mo Mo Mo Mo Mo Mo Mo Mo Mo Mo Mo Mo Mo Mo Mo Mo Mo Mo Mo Mo Mo Mo Mo Mo Mo Pt", "lowest_form_A": [[9.45, 1.68, 0.0], [4.4, 1.76, 0.13], [6.96, 1.77, 0.29], [11.81, 4.15, 1.01], [2.4, 4.18, 1.03], [8.64, 4.18, 1.04], [5.54, 4.22, 1.05], [0.78, 6.44, 1.41], [10.29, 6.4, 1.43], [3.93, 6.38, 1.48], [7.13, 6.35, 1.51], [11.78, 6.35, 24.68], [2.38, 6.38, 24.72], [8.61, 6.4, 24.76], [5.52, 6.44, 24.79], [0.76, 4.22, 25.15], [10.26, 4.18, 25.15], [3.9, 4.18, 25.16], [7.09, 4.15, 25.18], [11.94, 1.77, 25.9], [1.9, 1.76, 26.06], [11.85, 1.42, 2.26], [2.46, 1.41, 2.36], [8.69, 1.39, 2.44], [5.56, 1.39, 2.48], [0.85, 3.53, 3.01], [10.27, 3.52, 3.02], [4.01, 3.54, 3.06], [7.13, 3.53, 3.08], [11.88, 5.67, 3.63], [2.43, 5.67, 3.68], [8.72, 5.66, 3.7], [5.58, 5.66, 3.73], [0.86, 0.7, 4.37], [10.32, 0.69, 4.39], [4.01, 0.7, 4.44], [7.15, 0.7, 4.45], [11.9, 2.84, 5.06], [2.45, 2.84, 5.11], [8.74, 2.84, 5.14], [5.59, 2.84, 5.18], [0.89, 4.94, 5.76], [10.33, 4.93, 5.76], [4.04, 4.94, 5.83], [7.18, 4.95, 5.84], [11.92, 7.05, 6.43], [2.47, 0.01, 6.5], [8.76, 7.04, 6.52], [5.61, 0.0, 6.57], [0.91, 2.12, 7.16], [10.34, 2.12, 7.17], [4.05, 2.12, 7.25], [7.18, 2.11, 7.26], [11.94, 4.23, 7.83], [2.49, 4.23, 7.88], [8.77, 4.22, 7.92], [5.63, 4.22, 7.98], [0.93, 6.36, 8.56], [10.36, 6.33, 8.53], [4.08, 6.36, 8.65], [7.22, 6.34, 8.68], [12.0, 1.43, 9.16], [2.5, 1.41, 9.34], [8.8, 1.39, 9.31], [5.64, 1.38, 9.41], [0.91, 3.54, 9.94], [10.38, 3.55, 9.95], [4.05, 3.52, 10.04], [7.23, 3.53, 10.07], [11.98, 5.65, 10.54], [2.49, 5.66, 10.6], [8.87, 5.64, 10.72], [5.65, 5.62, 10.84], [0.98, 0.7, 11.55], [10.64, 0.73, 11.12], [4.07, 0.66, 11.66], [7.13, 0.61, 11.61], [11.95, 2.79, 11.94], [2.41, 2.92, 12.05], [8.79, 2.75, 12.0], [5.58, 2.89, 12.09], [0.72, 5.3, 12.76], [10.84, 4.92, 13.0], [3.15, 5.49, 13.1], [8.07, 4.91, 13.19], [5.58, 5.3, 13.43], [0.73, 2.9, 14.1], [10.12, 2.75, 14.19], [3.9, 2.92, 14.14], [6.95, 2.79, 14.25], [11.78, 0.61, 14.58], [2.24, 0.66, 14.54], [8.26, 0.72, 15.07], [5.33, 0.7, 14.64], [0.66, 5.62, 15.36], [10.04, 5.63, 15.47], [3.82, 5.66, 15.59], [6.92, 5.65, 15.65], [11.67, 3.52, 16.12], [2.25, 3.52, 16.15], [8.53, 3.54, 16.24], [5.39, 3.53, 16.25], [0.66, 1.38, 16.78], [10.11, 1.39, 16.88], [3.8, 1.41, 16.85], [6.91, 1.42, 17.02], [11.69, 6.34, 17.51], [2.23, 6.36, 17.54], [8.55, 6.33, 17.66], [5.37, 6.36, 17.63], [0.68, 4.22, 18.22], [10.14, 4.22, 18.27], [3.81, 4.22, 18.31], [6.97, 4.23, 18.36], [11.72, 2.11, 18.93], [2.25, 2.12, 18.94], [8.56, 2.12, 19.02], [5.39, 2.12, 19.03], [0.69, 0.0, 19.62], [10.15, 7.04, 19.67], [3.83, 0.01, 19.69], [6.99, 7.05, 19.76], [11.73, 4.94, 20.35], [2.27, 4.94, 20.37], [8.58, 4.93, 20.43], [5.42, 4.94, 20.43], [0.71, 2.84, 21.01], [10.17, 2.84, 21.05], [3.85, 2.84, 21.08], [7.0, 2.84, 21.13], [11.75, 0.7, 21.74], [2.29, 0.7, 21.76], [8.59, 0.69, 21.8], [5.44, 0.7, 21.82], [0.73, 5.66, 22.46], [10.18, 5.66, 22.49], [3.87, 5.66, 22.51], [7.02, 5.67, 22.57], [11.78, 3.53, 23.11], [2.29, 3.53, 23.14], [8.64, 3.52, 23.18], [5.46, 3.52, 23.19], [0.74, 1.38, 23.72], [10.22, 1.39, 23.76], [3.84, 1.41, 23.83], [7.05, 1.42, 23.94], [9.45, 0.11, 13.1]], "top_of_the_easiest_route_A": [[9.45, 1.68, 0.0], [4.4, 1.76, 0.13], [6.96, 1.77, 0.29], [11.81, 4.15, 1.01], [2.4, 4.18, 1.03], [8.64, 4.18, 1.04], [5.54, 4.22, 1.05], [0.78, 6.44, 1.41], [10.29, 6.4, 1.43], [3.93, 6.38, 1.48], [7.13, 6.35, 1.51], [11.78, 6.35, 24.68], [2.38, 6.38, 24.72], [8.61, 6.4, 24.76], [5.52, 6.44, 24.79], [0.76, 4.22, 25.15], [10.26, 4.18, 25.15], [3.9, 4.18, 25.16], [7.09, 4.15, 25.18], [11.94, 1.77, 25.9], [1.9, 1.76, 26.06], [11.83, 1.43, 2.26], [2.44, 1.42, 2.36], [8.68, 1.4, 2.43], [5.54, 1.4, 2.46], [0.83, 3.54, 3.02], [10.26, 3.54, 3.02], [3.98, 3.55, 3.05], [7.11, 3.54, 3.07], [11.86, 5.69, 3.64], [2.39, 5.69, 3.68], [8.7, 5.68, 3.69], [5.54, 5.68, 3.71], [0.82, 0.72, 4.38], [10.29, 0.72, 4.39], [3.96, 0.72, 4.42], [7.13, 0.72, 4.43], [11.86, 2.86, 5.08], [2.4, 2.86, 5.11], [8.71, 2.86, 5.12], [5.55, 2.87, 5.15], [0.83, 4.97, 5.78], [10.29, 4.97, 5.78], [3.97, 4.98, 5.8], [7.13, 4.98, 5.81], [11.87, 7.09, 6.47], [2.4, 0.03, 6.51], [8.72, 7.09, 6.5], [5.55, 0.04, 6.51], [0.83, 2.15, 7.2], [10.29, 2.15, 7.2], [3.98, 2.16, 7.21], [7.14, 2.16, 7.21], [11.86, 4.27, 7.87], [2.41, 4.26, 7.9], [8.72, 4.26, 7.87], [5.56, 4.28, 7.9], [0.85, 6.39, 8.59], [10.29, 6.41, 8.59], [3.98, 6.39, 8.6], [7.16, 6.4, 8.6], [11.84, 1.46, 9.28], [2.42, 1.43, 9.32], [8.72, 1.46, 9.33], [5.62, 1.48, 9.26], [0.82, 3.6, 9.99], [10.27, 3.58, 9.98], [3.98, 3.61, 10.0], [7.17, 3.58, 9.99], [11.83, 5.71, 10.61], [2.39, 5.62, 10.7], [8.72, 5.71, 10.59], [5.67, 5.69, 10.65], [0.65, 0.75, 11.36], [10.26, 0.75, 11.59], [4.33, 0.79, 11.28], [7.18, 0.71, 11.66], [11.8, 2.92, 12.04], [2.35, 2.86, 11.96], [8.71, 2.91, 12.06], [5.6, 2.95, 12.02], [10.14, 5.36, 12.81], [2.46, 4.77, 13.65], [7.52, 5.34, 12.96], [5.0, 5.32, 13.15], [0.77, 2.74, 14.18], [10.24, 2.91, 14.12], [3.92, 2.7, 14.14], [7.04, 2.88, 14.14], [11.74, 0.6, 14.57], [2.21, 0.67, 15.18], [8.66, 0.62, 14.51], [5.53, 0.62, 14.61], [0.72, 5.58, 15.61], [10.19, 5.6, 15.39], [3.91, 5.6, 15.63], [6.99, 5.62, 15.47], [11.78, 3.49, 16.17], [2.33, 3.46, 16.3], [8.61, 3.5, 16.15], [5.45, 3.48, 16.19], [0.68, 1.38, 16.98], [10.18, 1.36, 16.78], [3.92, 1.36, 16.95], [7.05, 1.36, 16.82], [11.74, 6.31, 17.58], [2.32, 6.27, 17.71], [8.62, 6.33, 17.53], [5.48, 6.31, 17.59], [0.74, 4.19, 18.32], [10.18, 4.19, 18.25], [3.92, 4.18, 18.34], [7.06, 4.19, 18.27], [11.74, 2.09, 18.97], [2.33, 2.08, 19.04], [8.62, 2.09, 18.94], [5.5, 2.08, 18.99], [0.74, -0.03, 19.71], [10.18, 7.02, 19.64], [3.92, -0.03, 19.72], [7.06, 7.02, 19.68], [11.76, 4.92, 20.38], [2.34, 4.91, 20.43], [8.62, 4.92, 20.37], [5.5, 4.91, 20.41], [0.74, 2.81, 21.06], [10.19, 2.81, 21.04], [3.92, 2.81, 21.1], [7.06, 2.81, 21.08], [11.77, 0.68, 21.76], [2.34, 0.67, 21.8], [8.62, 0.68, 21.77], [5.5, 0.68, 21.82], [0.75, 5.64, 22.49], [10.2, 5.64, 22.48], [3.92, 5.65, 22.53], [7.06, 5.65, 22.53], [11.8, 3.51, 23.13], [2.32, 3.51, 23.16], [8.65, 3.52, 23.16], [5.49, 3.51, 23.18], [0.76, 1.37, 23.74], [10.23, 1.38, 23.75], [3.87, 1.39, 23.84], [7.08, 1.41, 23.92], [0.04, 5.37, 13.06], [2.62, 7.23, 12.87]]}, "notes_on_the_results": {"doubts": ["For Pt in place of Mo, with one Mo vacancy, at the boundary: in this narrow cell it can travel through its periodic image, by a closed row of displaced atoms or by leaving a part of itself behind, which is no lone defect's route. Such forms, and the hops whose proposed paths do so, were set aside. ", "For Pt as an interstitial, or on a site beside an interstitial Mo atom, at the boundary: in this narrow cell it can travel through its periodic image, by a closed row of displaced atoms or by leaving a part of itself behind, which is no lone defect's route. Such forms, and the hops whose proposed paths do so, were set aside. ", "For Pt as an interstitial, or on a site beside an interstitial Mo atom, at the boundary: its highest hop along [1-20] moves 3 atoms at once, by 8.4 Å in all, in a cell only 7.0 Å wide, so its barrier may depend on that width."]}, "run_times": ["search for forms and paths on the learned potential PET-MAD, 40 runs (127 to 147 atoms): 2 to 3,586 s each on 8 vCPUs (AMD EPYC, AMD EPYC 9755, Intel Xeon).", "search for forms and paths on the learned potential PET-MAD, 4 runs (145 to 147 atoms): 2,398 to 5,035 s each on 16 vCPUs (AMD EPYC, Intel Xeon).", "force constants on the learned potential PET-MAD, from which DFT's optimiser starts, 39 runs (145 to 147 atoms): 32 to 362 s each on 8 vCPUs (AMD EPYC, AMD EPYC 9755, Intel Xeon).", "r²SCAN relaxations of forms, paths and saddles in the DFT code, 47 runs (145 to 147 atoms): 16 to 394 s each on one H100.", "r²SCAN single point, with a search for lower electronic states, in the DFT code, 36 runs (127 to 147 atoms): 40 to 67 s each on one H100.", "PBEsol stresses of the perfect crystal, for its lattice, in the DFT code (1 atoms): 5 s on 16 vCPUs (AMD EPYC).", "PBEsol single point, with a search for lower electronic states, in the DFT code, 15 runs (127 to 147 atoms): 23 to 35 s each on one H100.", "RPBE stresses of the perfect crystal, for its lattice, in the DFT code (1 atoms): 4 s on 16 vCPUs (AMD EPYC).", "RPBE single point, with a search for lower electronic states, in the DFT code, 15 runs (127 to 147 atoms): 17 to 29 s each on one H100.", "r²SCAN relaxations of forms, paths and saddles in the DFT code, 7 runs (127 to 128 atoms): 286 to 1,535 s each on 16 vCPUs (AMD EPYC 9755, Intel Xeon 6975P-C, Intel Xeon Platinum 8259CL).", "r²SCAN single point, with a search for lower electronic states, in the DFT code (128 atoms): 310 s on 16 vCPUs (AMD EPYC).", "PBEsol single point, with a search for lower electronic states, in the DFT code (128 atoms): 200 s on 16 vCPUs (AMD EPYC).", "RPBE single point, with a search for lower electronic states, in the DFT code (128 atoms): 136 s on 16 vCPUs (AMD EPYC)."]}